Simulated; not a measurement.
{"material": "amorphous SiO₂/largely crystalline HfO₂ with an oxide layer of 50% Ge and 50% La", "family": "dipole layers between amorphous silica and largely crystalline hafnia", "design": {"dopant": "Ge", "codopant": "La", "share": 50}, "added_cations_1e14_per_cm2": {"Ge": 3.63, "La": 3.63}, "method": "Learned potentials made this structure. NEP89 quenched the two films, and PET-MAD relaxed them, and then, with every mass set to 25 u, melted the middle of the stack at 5000 K, held it at 3200 K for 4.5 ps, cooled it to 1400 K in 9 ps and then to 100 K, and relaxed it. r²SCAN at 500 eV (PAW, Γ point, dipole correction) then relaxed it for up to 12 steps, towards 0.12 eV/Å. Atoms tagged 0 stayed where the potentials put them, and those tagged 2 moved as one body. The undoped stacks' and crystalline oxides' values were calculated beforehand in the DFT code, with the same PAW files. A threshold shift is the vacuum step of a blank, which is the same stack with a layer of HfO₂, less this stack's.", "check_against_measurements": "This method missed its check: for six elements, differences between mean shifts were 0.32 V off, where 0.25 was allowed and predicting no change gives 0.44. That supports a large change's direction, and not its size. The other quantities are unchecked. No measured shift was compared for Ge.", "limits": "There is no silicon channel, gate metal or fixed charge, and the layer was put at the interface by hand. The potentials have no explicit long-range electrostatics. PET-MAD's energies favour large dipoles more than r²SCAN's do, so it probably exaggerates differences between layers. The slab's free faces can set its gap. The melt's height is fixed by an assumed volume for each oxide, which the added thickness mostly repeats.", "note": "This is one small glass. Its step scatters from glass to glass by 0.6 to 1.2 V, depending on the layer, so only the mean of many is a prediction. A state's shares are as the DFT code divides it among the atoms, and another division would give other shares.", "zero_of_the_shifts": "The blank only adds HfO₂ to HfO₂, which should shift nothing, yet its vacuum step lies 0.26 ± 0.05 V from that of the stack with no layer, for an unknown cause. So the zero of these shifts is unsure by about that much, and those from the blank were mostly more negative than the measured ones.", "threshold_shift_of_all_cells_V": {"mean": -0.325, "standard_error": 0.071, "cells": 128, "mean_from_the_stack_with_no_layer": -0.06}, "r2SCAN": {"vacuum_step_hafnia_less_silica_eV": -0.128, "slab_gap_eV": 3.141, "highest_filled_state_shares": {"O": 0.94, "Si": 0.0, "Hf": 0.06, "Ge": 0.0, "La": 0.0}, "lowest_empty_state_shares": {"O": 0.61, "Si": 0.08, "Hf": 0.11, "Ge": 0.13, "La": 0.07}, "threshold_shift_V": -0.963, "largest_force_left_eV_per_angstrom": 0.112, "dopants": {"Ge": {"effective_coordination_number": 4.1, "oxygen_bond_angstrom": 1.766, "share_of_its_oxygens_on_Si": 0.53, "share_of_its_oxygens_on_Hf": 0.59}, "La": {"effective_coordination_number": 5.14, "oxygen_bond_angstrom": 2.399, "share_of_its_oxygens_on_Si": 0.38, "share_of_its_oxygens_on_Hf": 0.69}}, "Si_O_Si_bridges": 40, "oxygens_on_one_Si": 16, "O_O_bonds": 0}, "structure_from_the_learned_potentials": {"cell_angstrom": [10.5, 10.5, 29.0], "elements": "O O O Si O O Si Si O O O O O O Si O O Si Si O O O Si O O Si Si Si Si O O O Si Si O O O O O O O O O Si O Si O O O O O O Si Si Si O Si O Si O Si O O Si O Si Si O O O O O O O Hf Hf O O O Hf O O O Hf O Hf Hf O O O O Hf O Hf O O Hf O Hf O Hf O O Hf O Hf O O O O O O Hf O O O O Hf Hf Hf O O O O O Hf O Hf O O O Hf Hf Hf O O Hf O Hf O O O O O O Ge O Ge O O Ge O O O O O O La La Ge La O La O O O", "tags": "0101010001001100011110011111000000101000011100110011001110000000111100112121111221111222211111112111122221221222211122112221111212112112212211211111111111111111111111", "positions_angstrom": [[1.491, 1.993, 8.626], [2.277, 3.834, 10.292], [9.067, 2.102, 5.12], [2.78, 9.336, 11.283], [9.126, 8.83, 7.278], [0.004, 2.797, 15.35], [10.117, 4.784, 8.002], [3.852, 3.66, 6.289], [1.049, 8.034, 7.344], [5.305, 8.802, 9.722], [8.272, 7.332, 5.277], [5.706, 0.946, 7.847], [7.423, 2.124, 9.568], [0.29, 10.17, 8.615], [5.2, 6.271, 6.903], [8.322, 10.027, 5.082], [3.523, 3.583, 7.849], [0.832, 0.81, 9.59], [2.364, 3.722, 11.929], [1.098, 3.33, 12.877], [1.138, 6.072, 17.239], [2.605, 4.09, 5.376], [10.39, 8.672, 8.28], [1.718, 10.429, 10.707], [8.941, 6.048, 11.624], [7.047, 2.893, 10.951], [6.748, 8.882, 10.404], [10.221, 6.371, 10.568], [1.323, 4.971, 5.751], [8.034, 4.657, 5.474], [4.728, 7.453, 5.898], [4.507, 6.543, 8.351], [7.152, 0.854, 8.598], [3.943, 8.838, 6.193], [2.985, 8.134, 10.173], [4.949, 4.838, 6.199], [10.159, 5.048, 9.594], [9.481, 3.463, 7.298], [6.614, 1.457, 5.401], [8.233, 0.871, 7.379], [0.058, 4.29, 5.012], [7.497, 10.07, 9.569], [5.781, 1.986, 11.499], [4.099, 8.009, 9.0], [1.112, 4.947, 7.379], [1.286, 8.006, 5.732], [10.173, 1.448, 10.469], [3.842, 1.779, 9.734], [4.82, 10.1, 5.767], [6.773, 6.34, 7.164], [6.784, 4.442, 10.497], [10.187, 7.744, 9.653], [9.26, 3.594, 5.68], [5.319, 1.043, 6.256], [2.793, 2.857, 9.087], [5.99, 6.297, 12.314], [4.256, 1.482, 11.268], [9.29, 6.03, 7.362], [9.034, 8.709, 5.653], [0.013, 8.662, 5.004], [8.076, 6.075, 6.281], [2.578, 8.879, 5.343], [1.52, 6.485, 5.254], [8.101, 0.973, 5.756], [10.333, 7.925, 15.673], [1.089, 6.932, 15.834], [4.038, 7.642, 15.409], [2.276, 3.552, 16.948], [3.565, 8.89, 7.772], [4.25, 2.17, 5.86], [5.265, 3.627, 14.368], [8.166, 2.83, 12.129], [6.826, 5.455, 23.29], [2.0, 4.092, 19.986], [4.114, 5.692, 23.39], [4.566, 9.014, 19.813], [4.747, 9.018, 15.029], [7.789, 9.093, 15.048], [9.718, 4.031, 18.756], [4.23, 1.789, 23.429], [8.137, 0.34, 23.432], [3.832, 5.7, 18.198], [7.004, 5.501, 18.04], [9.841, 8.879, 19.674], [6.249, 1.004, 14.294], [6.895, 7.382, 22.604], [1.331, 3.648, 21.821], [5.192, 7.405, 23.823], [10.411, 3.572, 23.409], [0.286, 1.828, 18.024], [7.588, 3.972, 20.346], [1.446, 1.64, 14.58], [7.632, 2.083, 18.152], [0.354, 3.869, 17.071], [8.232, 1.348, 21.052], [4.046, 10.379, 11.66], [9.488, 9.163, 23.225], [3.31, 7.463, 20.21], [3.301, 3.674, 18.671], [9.03, 10.383, 18.661], [9.176, 1.922, 19.306], [7.954, 8.14, 23.996], [8.241, 6.265, 21.459], [9.104, 5.192, 22.984], [5.621, 2.039, 21.996], [1.863, 0.369, 18.214], [2.644, 2.199, 22.348], [4.824, 5.479, 21.575], [0.955, 10.37, 19.998], [2.259, 5.105, 22.827], [2.908, 0.081, 23.589], [8.413, 9.096, 21.515], [6.316, 3.961, 21.842], [5.177, 2.02, 16.738], [3.391, 9.883, 21.291], [3.222, 9.274, 18.32], [10.187, 6.852, 23.47], [4.103, 9.019, 23.059], [5.581, 5.49, 14.092], [6.301, 9.616, 13.97], [4.561, 3.74, 23.904], [5.422, 0.1, 23.55], [7.949, 3.379, 22.888], [3.348, 1.575, 18.753], [0.731, 7.301, 20.076], [8.635, 5.469, 19.623], [5.151, 3.422, 19.461], [9.315, 1.884, 22.766], [0.906, 6.329, 11.652], [0.136, 0.434, 23.377], [5.742, 7.868, 18.605], [5.754, 1.778, 18.615], [6.758, 0.199, 21.924], [2.125, 7.464, 18.619], [3.428, 1.471, 14.584], [2.807, 7.432, 23.285], [1.617, 0.303, 21.856], [1.253, 6.21, 14.337], [1.223, 6.91, 22.078], [5.728, 8.853, 21.656], [0.183, 2.019, 21.2], [10.39, 5.165, 21.374], [0.765, 8.879, 22.192], [5.864, 0.18, 19.838], [9.686, 5.156, 15.919], [5.449, 6.279, 18.014], [7.343, 7.4, 10.104], [4.985, 2.034, 15.033], [2.39, 8.428, 12.594], [7.465, 5.642, 14.499], [7.221, 6.006, 11.149], [3.853, 6.772, 14.04], [3.08, 5.11, 12.435], [3.337, 2.438, 12.176], [0.073, 0.467, 13.772], [5.231, 6.639, 16.076], [8.864, 7.351, 18.748], [9.63, 4.507, 13.761], [8.22, 6.893, 16.356], [2.247, 6.636, 12.883], [9.755, 10.17, 16.324], [2.586, 7.716, 16.122], [9.087, 0.671, 12.127], [0.679, 8.916, 18.005], [1.448, 0.407, 16.176], [6.911, 9.334, 11.983]]}, "structure_after_r2SCAN": {"cell_angstrom": [10.5, 10.5, 29.0], "elements": "O O O Si O O Si Si O O O O O O Si O O Si Si O O O Si O O Si Si Si Si O O O Si Si O O O O O O O O O Si O Si O O O O O O Si Si Si O Si O Si O Si O O Si O Si Si O O O O O O O Hf Hf O O O Hf O O O Hf O Hf Hf O O O O Hf O Hf O O Hf O Hf O Hf O O Hf O Hf O O O O O O Hf O O O O Hf Hf Hf O O O O O Hf O Hf O O O Hf Hf Hf O O Hf O Hf O O O O O O Ge O Ge O O Ge O O O O O O La La Ge La O La O O O", "tags": "0101010001001100011110011111000000101000011100110011001110000000111100112121111221111222211111112111122221221222211122112221111212112112212211211111111111111111111111", "positions_angstrom": [[1.491, 1.993, 8.626], [2.289, 3.89, 10.229], [9.067, 2.102, 5.12], [2.753, 9.422, 11.253], [9.126, 8.83, 7.278], [-0.179, 3.105, 15.15], [10.117, 4.784, 8.002], [3.852, 3.66, 6.289], [1.049, 8.034, 7.344], [5.287, 8.891, 9.635], [8.272, 7.332, 5.277], [5.706, 0.946, 7.847], [7.479, 2.188, 9.456], [0.291, 10.169, 8.605], [5.2, 6.271, 6.903], [8.322, 10.027, 5.082], [3.523, 3.583, 7.849], [0.796, 0.836, 9.571], [2.432, 3.834, 11.862], [1.156, 3.41, 12.765], [0.872, 6.42, 17.094], [2.605, 4.09, 5.376], [10.39, 8.672, 8.28], [1.771, 10.537, 10.634], [8.791, 6.099, 11.502], [7.029, 2.98, 10.801], [6.713, 8.907, 10.342], [10.122, 6.381, 10.523], [1.323, 4.971, 5.751], [8.034, 4.657, 5.474], [4.728, 7.453, 5.898], [4.507, 6.543, 8.351], [7.152, 0.854, 8.598], [3.943, 8.838, 6.193], [3.017, 8.166, 10.2], [4.949, 4.838, 6.199], [10.124, 5.038, 9.585], [9.481, 3.463, 7.298], [6.614, 1.457, 5.401], [8.233, 0.871, 7.379], [0.058, 4.29, 5.012], [7.512, 10.107, 9.577], [5.871, 1.914, 11.317], [4.095, 8.016, 8.999], [1.112, 4.947, 7.379], [1.286, 8.006, 5.732], [10.118, 1.432, 10.44], [3.828, 1.764, 9.69], [4.82, 10.1, 5.767], [6.773, 6.34, 7.164], [6.67, 4.491, 10.306], [10.149, 7.752, 9.625], [9.26, 3.594, 5.68], [5.319, 1.043, 6.256], [2.786, 2.859, 9.077], [5.772, 6.373, 12.051], [4.298, 1.536, 11.215], [9.29, 6.03, 7.362], [9.034, 8.709, 5.653], [0.013, 8.662, 5.004], [8.076, 6.075, 6.281], [2.578, 8.879, 5.343], [1.52, 6.485, 5.254], [8.101, 0.973, 5.756], [10.136, 8.19, 15.395], [0.864, 7.186, 15.645], [3.826, 7.912, 15.23], [2.091, 3.957, 16.688], [3.565, 8.89, 7.772], [4.25, 2.17, 5.86], [5.05, 3.849, 14.276], [8.114, 3.015, 11.997], [6.53, 5.954, 23.021], [1.688, 4.592, 19.704], [3.818, 6.191, 23.121], [4.282, 9.475, 19.562], [4.495, 9.314, 14.89], [7.535, 9.346, 14.858], [9.45, 4.437, 18.499], [3.935, 2.288, 23.16], [7.842, 0.839, 23.163], [3.559, 6.156, 17.978], [6.764, 5.916, 17.808], [9.528, 9.321, 19.427], [6.022, 1.223, 14.015], [6.6, 7.881, 22.335], [1.036, 4.147, 21.552], [4.896, 7.904, 23.554], [10.116, 4.071, 23.14], [0.068, 2.26, 17.797], [7.316, 4.487, 20.097], [1.233, 1.901, 14.399], [7.375, 2.563, 17.912], [0.155, 4.208, 16.877], [7.939, 1.844, 20.78], [4.039, 10.444, 11.688], [9.192, 9.661, 22.956], [2.985, 7.944, 20.015], [3.033, 4.132, 18.448], [8.759, 10.821, 18.382], [8.921, 2.361, 19.049], [7.658, 8.639, 23.728], [7.945, 6.764, 21.19], [8.808, 5.69, 22.715], [5.325, 2.537, 21.728], [1.623, 0.809, 18.016], [2.349, 2.697, 22.079], [4.528, 5.978, 21.306], [0.636, 10.818, 19.74], [1.964, 5.603, 22.558], [2.613, 0.58, 23.32], [8.117, 9.594, 21.246], [6.02, 4.459, 21.573], [4.956, 2.085, 16.501], [3.095, 10.384, 21.01], [2.937, 9.69, 18.075], [9.891, 7.35, 23.201], [3.808, 9.518, 22.79], [5.367, 5.687, 13.905], [6.034, 9.82, 13.794], [4.265, 4.238, 23.635], [5.126, 0.598, 23.281], [7.653, 3.878, 22.619], [3.075, 2.043, 18.559], [0.399, 7.734, 19.825], [8.46, 5.924, 19.421], [4.904, 3.916, 19.14], [9.019, 2.383, 22.498], [0.773, 6.342, 11.628], [-0.16, 0.933, 23.108], [5.436, 8.274, 18.392], [5.519, 2.22, 18.378], [6.462, 0.698, 21.655], [1.846, 7.883, 18.407], [3.2, 1.658, 14.352], [2.511, 7.931, 23.016], [1.322, 0.801, 21.587], [1.124, 6.356, 14.226], [0.928, 7.408, 21.809], [5.433, 9.352, 21.387], [-0.1, 2.509, 20.928], [10.063, 5.624, 21.079], [0.47, 9.377, 21.924], [5.58, 0.632, 19.585], [9.518, 5.476, 15.674], [5.207, 6.67, 17.822], [7.297, 7.447, 9.959], [4.756, 2.213, 14.812], [2.146, 8.563, 12.49], [7.252, 5.846, 14.245], [7.075, 6.053, 10.991], [3.71, 7.06, 13.835], [3.04, 5.276, 12.351], [3.557, 2.672, 12.067], [-0.189, 0.7, 13.671], [5.028, 6.926, 15.871], [8.591, 7.794, 18.453], [9.504, 4.691, 13.587], [7.991, 7.152, 16.107], [2.127, 6.767, 12.794], [9.545, 10.418, 16.114], [2.359, 7.986, 15.905], [8.85, 0.748, 12.043], [0.393, 9.314, 17.761], [1.223, 0.746, 16.014], [6.819, 9.337, 11.91]]}, "run_times": ["melt and quench of 2 cells with the learned potential PET-MAD, 64 runs (166 atoms): 2,904 to 7,029 s each on 4 vCPUs (AMD EPYC, Intel Xeon).", "r²SCAN relaxation, 128 runs (166 atoms): 100 to 1,535 s each on 16 vCPUs (AMD EPYC, Intel Xeon).", "HSE06 single point, 4 runs (166 atoms): 404 to 807 s each on 16 vCPUs (AMD EPYC, Intel Xeon)."]}